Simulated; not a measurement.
{"material": "amorphous As₃₅Ge₃₀Se₃₅", "family": "infrared chalcogenide glasses", "design": {"base": "Ge", "second": "Se", "second_percent": 35, "third": "As", "third_percent": 35, "fourth": null, "fourth_percent": 0}, "nominal_atomic_percent": {"As": 35.0, "Ge": 30.0, "Se": 35.0}, "method": "One cell of this glass, which learned potentials quenched from the melt and DFT then relaxed. One cell's values scatter about the glass's. The melts were cooled under a load, which was chosen to bring six trial glasses near their measured densities. So fast a quench leaves more disorder than a real glass has, and the composition may really crystallise or unmix. VASP then calculated the cells in r²SCAN+rVV10 at one k-point, without spin. A cell counts as relaxed if no force is over 0.15 eV/Å. A learned potential proposes how the ions follow a strain or a field, and directions in which it slides are pinned. That can leave one cell's modulus a fifth too high. The moduli are Voigt's averages, an upper bound. Neighbours are counted within 0.4 Å of the sum of their covalent radii but not across four-membered rings, and their means are over the atoms. The mean bond length averages each kind of bond's median. The formation energy is from the elements' crystals and molecules, whose runs had their own cutoff and k-meshes, with no correction. The electrons' responses are plain r²SCAN's. The spectrum is of independent electrons on a finer mesh, with the empty bands raised by HSE06's shift. Tauc's line is fitted where α is 100,000 to 400,000 per cm. The index is at 1550 nm, from that spectrum alone. The index leaves out the defects' absorption, below the Tauc gap or under 0.25 eV in r²SCAN. A nearly gapless cell's index can be a fifth from the others'.", "check_against_measurements": {"summary": "Against measurements on chalcogenide films and glasses, this method's mean error, and its root-mean-square error in a change, were: density 3% low and 4% (32 cases, and 1 with no value); Young's modulus 14% low and 20% (32 cases); index 7% high and 11% (18 cases); dielectric constant κ 4% high and 24% (8 cases, and 2 with no value); Tauc gap 22% low and 29% (27 cases). Over amorphous materials of all sorts, they were 1% high and 2% for 50 bond lengths, and 1% high and 13% for 53 coordination numbers. Between like materials the Tauc gap did no better than predicting no change. There were too few cases to judge dielectric constant κ. No formation energy or thermal conductivity was compared.", "properties": {"density": {"bar": "met", "least_change_taken_as_resolved": "10%"}, "Young's modulus": {"bar": "missed, with an error in a change of 20%, against a bar of 13% and 44% for predicting no change", "least_change_taken_as_resolved": "22%"}, "refractive index": {"bar": "missed, with an error in a change of 11%, against a bar of 3.5% and 22% for predicting no change", "least_change_taken_as_resolved": "13%"}, "mean bond length": {"bar": "missed, with an error in a change of 2.7% among films, against a bar of 2% and 22% for predicting no change", "least_change_taken_as_resolved": "4%"}, "mean coordination number": {"bar": "missed, with an error in a change of 13% (15% among films), against a bar of 10% and 69% for predicting no change", "least_change_taken_as_resolved": "17%"}}, "failed": {"Tauc gap, between like materials": "an error in a change of 29%, against a bar of 9% and 24% for predicting no change"}}, "doubts": ["Its gap in r²SCAN is under 0.25 eV on the spectrum's finer mesh, and defect levels often inflate such a cell's ε∞, which here is 11.8."], "atoms_in_the_cell": {"As": 36, "Ge": 31, "Se": 36}, "density_g_per_cm3": 4.624, "youngs_modulus_gpa": 29.735, "mean_coordination": 2.951, "mean_bond_length_angstrom": 2.446, "formation_energy_ev_per_atom": -0.036, "static_dielectric_constant": 15.764, "refractive_index": 3.711, "tauc_gap_ev": 0.805, "bulk_modulus_gpa": 21.959, "shear_modulus_gpa": 11.667, "electronic_dielectric_constant": 11.783, "hse06_gap_between_levels_at_gamma_ev": 0.737, "failures": [], "structure_from_the_learned_potential": {"cubic_cell_side_angstrom": 14.065, "positions_angstrom": {"As": [[9.787, 9.364, 6.049], [1.253, 0.094, 9.173], [7.578, 0.738, 9.679], [1.581, 10.085, 2.085], [2.911, 12.32, 9.524], [11.746, 6.802, 3.57], [9.354, 7.066, 6.869], [7.909, 13.131, 11.479], [12.338, 13.714, 6.463], [4.862, 3.854, 3.702], [12.219, 9.65, 6.151], [13.675, 4.3, 0.985], [11.439, 7.339, 13.954], [12.239, 4.393, 3.131], [7.016, 8.569, 13.639], [11.595, 6.22, 7.391], [10.164, 12.918, 12.678], [2.097, 12.498, 2.56], [9.98, 11.564, 3.398], [13.257, 9.951, 2.846], [6.056, 10.152, 5.635], [13.583, 12.644, 8.282], [5.354, 2.286, 0.383], [8.856, 13.624, 2.681], [4.34, 13.262, 7.75], [12.955, 7.345, 5.684], [4.391, 12.356, 3.538], [13.74, 6.324, 10.5], [13.965, 13.406, 4.672], [2.418, 0.602, 7.046], [3.031, 2.146, 3.772], [9.007, 9.206, 12.384], [6.47, 2.226, 2.57], [3.65, 0.144, 10.918], [2.108, 4.824, 1.196], [13.671, 6.754, 0.785]], "Ge": [[8.987, 4.309, 9.91], [13.302, 3.059, 4.905], [3.373, 2.771, 7.668], [12.034, 8.55, 8.443], [5.239, 3.2, 6.052], [6.374, 10.626, 3.092], [4.697, 7.163, 3.288], [0.829, 6.709, 12.678], [2.654, 8.104, 5.815], [12.414, 2.067, 6.975], [7.842, 6.922, 1.115], [10.158, 3.013, 2.855], [2.694, 13.362, 0.371], [2.011, 6.747, 7.915], [4.991, 0.677, 3.77], [4.084, 11.603, 5.903], [3.045, 2.548, 1.35], [1.172, 10.171, 13.71], [5.446, 6.683, 12.696], [9.148, 10.854, 7.91], [1.404, 4.275, 7.592], [9.624, 0.35, 8.354], [12.374, 12.239, 3.09], [5.361, 5.073, 9.211], [9.475, 6.453, 4.488], [5.453, 13.097, 12.034], [10.267, 0.095, 0.749], [7.521, 10.717, 11.085], [11.902, 9.688, 0.808], [11.549, 13.324, 9.485], [11.455, 6.652, 11.471]], "Se": [[1.618, 1.321, 13.985], [13.638, 3.158, 8.711], [10.603, 11.16, 9.823], [12.977, 10.103, 12.798], [2.458, 8.424, 12.706], [5.091, 7.978, 5.808], [2.023, 4.646, 12.867], [5.296, 10.728, 12.005], [6.204, 1.01, 5.822], [1.045, 4.5, 5.266], [9.913, 5.738, 0.789], [2.057, 12.083, 12.58], [13.855, 1.363, 3.361], [0.493, 8.223, 9.213], [12.525, 13.372, 0.983], [2.006, 10.405, 6.063], [8.744, 12.884, 6.719], [3.892, 6.982, 9.349], [4.719, 9.254, 1.995], [10.875, 4.392, 11.559], [9.662, 7.854, 10.454], [6.106, 5.336, 0.694], [9.731, 10.6, 1.185], [6.963, 5.889, 10.75], [7.082, 10.108, 8.839], [10.116, 2.509, 7.456], [8.164, 2.386, 11.269], [7.918, 7.872, 3.33], [2.15, 7.209, 3.73], [11.606, 0.392, 11.579], [6.656, 4.73, 7.203], [5.162, 13.777, 0.355], [8.577, 4.267, 4.125], [4.382, 2.953, 9.81], [9.957, 2.476, 0.546], [10.104, 0.991, 4.136]]}}, "structure_relaxed_by_dft": {"cubic_cell_side_angstrom": 14.091, "positions_angstrom": {"As": [[9.746, 9.371, 5.958], [1.296, 0.078, 9.299], [7.552, 0.579, 9.792], [1.605, 10.296, 2.252], [2.921, 12.298, 9.665], [11.695, 6.899, 3.396], [9.296, 7.055, 6.756], [7.907, 12.928, 11.545], [12.416, 13.827, 6.529], [5.107, 3.993, 3.886], [12.167, 9.644, 6.196], [13.654, 4.302, 0.896], [11.232, 7.334, 13.793], [12.303, 4.468, 3.067], [7.068, 8.517, 13.579], [11.528, 6.213, 7.26], [10.204, 12.741, 12.772], [2.035, 12.74, 2.576], [10.071, 11.72, 3.573], [13.413, 10.173, 3.158], [6.043, 10.118, 5.416], [13.666, 12.67, 8.306], [5.551, 2.886, 0.471], [8.933, 13.72, 2.777], [4.406, 13.238, 7.918], [12.887, 7.382, 5.57], [4.251, 12.521, 3.638], [13.86, 6.266, 10.508], [14.076, 13.463, 4.758], [2.489, 0.552, 7.15], [3.102, 2.473, 3.809], [9.055, 9.041, 12.213], [6.557, 2.311, 2.644], [3.899, 0.053, 10.922], [1.998, 4.971, 1.193], [13.456, 6.766, 0.659]], "Ge": [[9.173, 4.057, 9.943], [13.337, 3.129, 4.898], [3.383, 2.783, 7.677], [12.016, 8.465, 8.48], [5.343, 3.166, 6.197], [6.209, 10.899, 2.933], [4.332, 7.229, 3.025], [0.768, 6.835, 12.694], [2.591, 8.156, 5.781], [12.492, 2.163, 7.042], [7.874, 6.784, 0.985], [10.282, 3.038, 2.762], [2.892, 13.43, 0.4], [2.093, 6.79, 7.907], [4.915, 0.818, 3.779], [4.136, 11.628, 5.973], [3.185, 2.809, 1.378], [1.02, 10.302, 13.921], [5.329, 6.831, 12.548], [9.108, 10.839, 7.816], [1.496, 4.349, 7.53], [9.65, 0.246, 8.483], [12.452, 12.413, 3.155], [5.366, 5.134, 9.301], [9.454, 6.445, 4.372], [5.439, 12.855, 12.173], [10.292, 0.006, 0.768], [7.476, 10.537, 10.938], [11.845, 9.381, 1.366], [11.579, 13.192, 9.518], [11.519, 6.438, 11.426]], "Se": [[1.909, 1.435, 14.034], [13.743, 3.351, 8.721], [10.578, 11.023, 9.74], [12.838, 10.041, 13.266], [2.314, 8.603, 12.798], [5.032, 7.937, 5.478], [2.086, 4.828, 12.891], [5.227, 10.494, 11.822], [6.167, 0.922, 5.852], [0.942, 4.726, 5.253], [9.791, 5.489, 0.463], [1.909, 12.188, 12.75], [0.045, 1.409, 3.492], [0.401, 8.162, 9.114], [12.588, 13.488, 1.022], [2.065, 10.446, 6.263], [8.817, 12.931, 6.71], [4.053, 7.149, 9.202], [4.82, 9.307, 1.751], [11.152, 4.099, 11.409], [9.689, 7.566, 10.315], [5.805, 5.417, 0.667], [9.742, 10.677, 1.427], [6.933, 5.876, 10.9], [6.999, 10.111, 8.66], [10.148, 2.461, 7.666], [8.184, 2.235, 11.361], [7.808, 7.719, 3.187], [1.854, 7.464, 3.661], [11.685, 0.165, 11.65], [6.769, 4.633, 7.401], [5.323, 13.494, 0.387], [8.736, 4.189, 4.184], [4.209, 3.151, 9.891], [9.945, 2.384, 0.489], [10.378, 1.063, 4.09]]}}, "run_times": ["melt and quench on a learned NEP in LAMMPS, and an anneal on PET-MAD-S 1.6, 6 runs (97 to 103 atoms): 1,008 to 1,659 s each on 4 vCPUs (AMD EPYC).", "r²SCAN+rVV10 relaxation in VASP, 6 runs (97 to 103 atoms): 287 to 1,244 s each on 16 vCPUs (AMD EPYC, Intel Xeon).", "r²SCAN response to a field in VASP, 4 runs (97 to 103 atoms): 1,542 to 3,059 s each on 16 vCPUs (AMD EPYC).", "r²SCAN+rVV10 force constants in VASP, 4 runs (97 to 103 atoms): 534 to 862 s each on 16 vCPUs (AMD EPYC).", "r²SCAN+rVV10 elastic constants in VASP, 6 runs (97 to 103 atoms): 588 to 1,104 s each on 16 vCPUs (AMD EPYC).", "HSE06 levels in VASP, 4 runs (97 to 103 atoms): 221 to 532 s each on 16 vCPUs (AMD EPYC).", "r²SCAN optical spectrum in VASP, 4 runs (97 to 103 atoms): 378 to 640 s each on 16 vCPUs (AMD EPYC, Intel Xeon)."]}